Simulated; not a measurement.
{"formula": "Ni2FeSbO6", "space_group": "R3", "property": "dielectric response", "method": {"name": "r²SCAN+U (U = 2.4 eV on Ni and 2.5 eV on Fe) finite displacements for the vibrations and the Born charges, by forces and Berry phases, and HSE06 perturbation theory for the electronic permittivity, at 0 K, in its magnetic order", "program": "dft", "known_error": "In our tests of this method on magnetic insulators in which HSE06 gave a value, most of them with a U, the electronic permittivity was typically 5% from the measured one (12 crystals, whose mean errors reached 10%), and the static one typically 7% (15, many measured at room temperature, whose mean errors reached 21%)."}, "notes": ["Perturbation theory here doesn't take r²SCAN with spin, so the electronic permittivity is HSE06's, on the same structure.", "The indices and the reflectance, at normal incidence, hold well below the gap and above the vibrations, and the polarisability is by Clausius and Mossotti's relation. A single permittivity is a mean over directions, and the single index and the reflectance follow from the mean electronic permittivity. The principal indices are listed lowest first, and the birefringence is their spread.", "Tensors have x along a and y in the plane of a and b, and a Born tensor is that of the atom at its site's listed position, with a row for each direction of the field. An element's sites are numbered in the structure's order.", "The listed frequencies are harmonic, at Γ and transverse, with each degenerate set given once. Stability away from Γ wasn't calculated.", "The static permittivity is for a cell that keeps its shape, so it leaves out any part from a piezoelectric strain.", "The values leave out spin–orbit coupling.", "The remaining notes are on the crystal's structure and ground state.", "In our tests on oxides, the gap in r²SCAN with a U missed measured ones by 0.5 eV on average, and was about as often too wide as too narrow.", "r²SCAN+U can choose the wrong magnetic order, or give one to a crystal that really has none."], "values": {"static_permittivity": 12.6, "electronic_permittivity": 4.74, "ionic_permittivity": 7.83, "refractive_index": 2.18, "principal_refractive_indices": [2.158, 2.185, 2.185], "birefringence": 0.027, "reflectance_below_the_gap": 0.137, "electronic_polarisability_Å3_per_formula_unit": 13.9, "static_permittivity_tensor": [[12.2, 0, 0], [0, 12.2, 0], [0, 0, 13.3]], "electronic_permittivity_tensor": [[4.78, 0, 0], [0, 4.78, 0], [0, 0, 4.66]], "born_charges_e": [{"site": "Ni1", "mean": 1.96, "tensor": [[2.01, -0.05, 0], [0.05, 2.01, 0], [0, 0, 1.85]]}, {"site": "Ni2", "mean": 1.97, "tensor": [[1.99, 0.1, 0], [-0.1, 1.99, 0], [0, 0, 1.95]]}, {"site": "Fe", "mean": 3.91, "tensor": [[3.96, -0.42, 0], [0.42, 3.96, 0], [0, 0, 3.8]]}, {"site": "Sb", "mean": 5.07, "tensor": [[5.03, 0.61, 0], [-0.61, 5.03, 0], [0, 0, 5.14]]}, {"site": "O1", "mean": -2.13, "tensor": [[-1.88, -0.07, 0.29], [-0.05, -2.36, -0.47], [0.39, -0.55, -2.15]]}, {"site": "O2", "mean": -2.17, "tensor": [[-2.38, 0.27, -0.31], [0.41, -2.03, 0.56], [-0.34, 0.61, -2.09]]}], "infrared_active_frequencies_cm-1": [180, 218, 220, 229, 276, 295, 311, 342, 350, 413, 421, 450, 477, 536, 543, 596, 643, 699], "permittivity_that_each_adds": [0.0, 0.41, 0.27, 0.68, 0.06, 1.3, 0.35, 0.97, 0.46, 0.0, 1.46, 0.36, 0.7, 0.03, 0.21, 0.32, 0.24, 0.0], "other_optical_frequencies_cm-1": [], "highest_polar_longitudinal_frequency_cm-1": 713}, "structure": {"cell": {"a": 5.121, "c": 13.84}, "sites": [["Ni", "3a", 0, 0, 0], ["Ni", "3a", 0, 0, 0.4944], ["Fe", "3a", 0, 0, 0.2048], ["Sb", "3a", 0, 0, 0.6981], ["O", "9b", 0.0356, 0.3519, 0.7664], ["O", "9b", 0.0374, 0.6773, 0.2686]], "relaxed_in": "r²SCAN+U (U = 2.4 eV on Ni and 2.5 eV on Fe)", "starting_structure": "a calculated one from the Alexandria database"}, "ground_state": {"method": "r²SCAN+U", "program": "dft", "energy_above_hull_meV_per_atom": 21, "magnetic_order": "antiferromagnetic"}, "notes_on_the_results": {"notes": ["Of the 7.83 that the ions add to the mean permittivity, 1.46 comes from the vibration at 421 cm⁻¹ (kinetic energy 89% O), 1.30 from that at 295 cm⁻¹ (40% O, 33% Ni and 22% Fe) and 0.97 from that at 342 cm⁻¹ (85% O). The lowest vibration that adds 0.1 or more is at 218 cm⁻¹ (46% Ni, 35% Fe and 14% Sb), and adds 0.41. The polar vibrations' mean frequency, weighted by what each adds and taken over inverse squares, is 326 cm⁻¹.", "The lowest optical vibration's kinetic energy is 63% Ni, 18% Sb and 17% Fe, and the highest one's 100% O.", "For comparison, the crystal was relaxed again and calculated wholly in PBEsol, with a U of 3.5 eV on Fe and 6.2 eV on Ni. Its volume there is 0.2% larger. Its gap on the k-mesh is then 2.02 eV. That gives a mean electronic permittivity of 5.73 and a static one of 14.2, with the lowest vibration at 174 cm⁻¹. That relaxation, and any run in PBEsol with phonons or Berry phases, count in this record's times, but not in its values."]}, "run_times": {"this_property": ["r²SCAN+U finite-difference Γ-point phonons with their ground state (20 atoms, 81 k-points, spin-polarised): 10 min on 16 vCPUs (Intel Xeon).", "r²SCAN+U single point with Berry-phase polarisation, 21 runs (20 atoms, 6×6×6 k-mesh, spin-polarised): 21 s to 3.3 min each on 16 vCPUs (Intel Xeon), summing to 39 min.", "HSE06 single point (20 atoms, 25 k-points, spin-polarised): 49 s on 16 vCPUs (Intel Xeon).", "HSE06 DFPT permittivity and Born charges with their ground state (20 atoms, 25 k-points, further k-points of its own for the field's response, spin-polarised): 5.6 min on 32 vCPUs (Intel Xeon).", "PBEsol+U single point (20 atoms, 49 k-points, spin-polarised): 11 s on 4 vCPUs (AMD EPYC).", "PBEsol+U single point (20 atoms, 242 k-points, spin-polarised): 15 s on 16 vCPUs (AMD EPYC).", "PBEsol+U relaxation (20 atoms, 49 k-points, spin-polarised, 5 steps): 12 s on 16 vCPUs (AMD EPYC).", "PBEsol+U single point with band energies, 3 runs (20 atoms, 242 k-points, spin-polarised): from 20 s (bands at 47 k-points) to 24 s (bands at 56 k-points) on 16 vCPUs (AMD EPYC), summing to 64 s.", "PBEsol+U DFPT Γ-point phonons, permittivity and Born charges with their ground state (20 atoms, 81 k-points, further k-points of its own for the field's response, spin-polarised): 2.1 min on 16 vCPUs (Intel Xeon).", "Together these used 17 vCPU-hours."]}}